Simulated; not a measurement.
{"step": "CH3Cl* → CH3* + Cl*", "face": "tetragonal WSi₂(112)", "about": "Part of a network of reactions for the thermal atomic layer deposition of WSi2 on itself. The slab was cut from the crystal at rev-vdW-DF2's lattice (a = 3.226, c = 7.858 Å), and is 8.4 Å thick, with its lowest 57% of atoms held and Si outermost. In rev-vdW-DF2 it had the lowest surface energy of 19 endings of 9 low-index faces that aren't polar, each in its smallest cell, at chemical potentials midway between those of the film's equilibria with its two neighbouring solids. In rev-vdW-DF2's tests of this slab with Cl, CO and an adatom, a finer k-mesh than the energies' moved an energy of adsorption by up to 0.005 eV (0.3%), a wider cell (where the site was the same) by 0.04 eV (2.4%), and more held layers by 0.09 eV (5.5%), where the percentages are of those energies' mean size. Its outer atoms shift off their symmetric places, in patterns that lie within 0.02 eV a cell of one another. The film is taken to be this form of the crystal, though it may grow in another, or be amorphous.", "method": "Plane-wave PAW DFT in our DFT code. rev-vdW-DF2 made the structures and vibrations, from starts that learned potentials proposed, and r²SCAN+rVV10, optB88-vdW and RPBE are single points on those structures. optB88-vdW is close kin to rev-vdW-DF2, so their agreement shows little, and RPBE has no dispersion, so it binds large fragments too weakly. A star marks what is adsorbed. Each fragment is alone in its cell on a clean face, where a film that grows is crowded and rough. Energies are electronic, with no zero-point energy unless they say so. The slab is W24Si60, with its lowest 48 atoms held, in a cell of 1.24 nm² by 25 Å, with a dipole correction. Its k-mesh is 2×2 shifted for structures and 3×3 for energies, which are extrapolated from a Gaussian smearing of 0.2 eV. Each energy had a search for lower electronic states. rev-vdW-DF2's also tested for a magnet, and the other methods have spin only where it found one. Wavenumbers are with the slab held still, so by the reduced mass the stretch of a bond to one of its atoms is too low, by up to about half where that atom is much the lighter. Reactants and products are each at their lowest found, and apart, from runs that aren't among those timed here. Free molecules and solids were relaxed in rev-vdW-DF2 too, in cells and meshes of their own, and each method has one cutoff for them and the slab. Atoms count as bonded within 1.22 times the sum of their covalent radii plus 0.1 Å, and hollows of different stacking aren't told apart.", "search": "The learned potential PET-MAD began 18 scans and 40 guesses with the bonds half made, and refined the lowest, which it also tried at 24 other places. Another learned potential climbed from 32 copies of the lowest tops. DFT tried 4 of the lowest paths, and a lower one may exist. Moves between sites and conformers are taken to be faster than the step. One calculator jumped between all these structures, which is the likely cause of any warning on its trajectory's energy.", "known_errors": ["Against 15 barriers of small molecules on Ru, Rh, Ir and NiAl, derived from measurements (three are those of functionals that match molecular beams, one of them RPBE), the mean absolute error was 0.41 eV (46% of the mean size) in rev-vdW-DF2, 0.50 (55%) in r²SCAN+rVV10, 0.35 (39%) in optB88-vdW and 0.16 (18%) in RPBE. On average rev-vdW-DF2 put the 7 from the gas 0.56 eV (77%) too low, the 5 splittings on the surface 0.29 eV (31%) too low and the 3 recombinations 0.28 eV (22%) too high. In rev-vdW-DF2, 29 differences between them of over 0.2 eV (0.87 on average) were 58% off, and 86% had the right sign. So rev-vdW-DF2 missed our pass mark (0.2 eV and 25%, with differences under 50% off and 85% right in sign). RPBE met it. Trends between faces are barely tested. No measured case had a halogen, a precursor or a large ligand, or was on Mo or a silicide.", "A random 162 steps were searched again on PET-MAD alone, about three times as hard and from another seed. In rev-vdW-DF2 its top was over 0.1 eV lower (about 14% of a typical barrier) in 24, and that much higher in 11. Only 10 of the lower ones were converged saddles that lead to the products, and those were at most 0.5 eV lower.", "As a test of the program alone, VASP made r²SCAN+rVV10 single points on the same structures for 1099 steps of smaller fragments without spin. Its barriers differed from our DFT code's by a mean 0.004 eV (0.6% of their mean size), and by at most 0.03."], "outcome": "The top is a saddle that was converged on DFT's forces, with a negative curvature along its mode. DFT relaxations from its two sides gave the structures before and after it. Those could stop at 0.05 eV/Å, so either may be a shelf and no true minimum.", "top_above_the_reactants_eV": {"rev-vdW-DF2": 0.58, "r²SCAN+rVV10": 0.68, "optB88-vdW": 0.56, "RPBE": 0.71, "range": "0.15 eV, 24% of their mean size (0.12 eV without RPBE)"}, "top_above_the_free_molecule_eV": {"rev-vdW-DF2": 0.22, "r²SCAN+rVV10": 0.27, "optB88-vdW": 0.17, "RPBE": 0.79, "range": "0.62 eV, 171% of their mean size (0.10 eV without RPBE)", "signs": "agree"}, "reaction_energy_eV": {"rev-vdW-DF2": -2.46, "r²SCAN+rVV10": -2.71, "optB88-vdW": -2.49, "RPBE": -2.47, "range": "0.25 eV, 10% of their mean size (0.25 eV without RPBE)", "signs": "agree"}, "rates": {"about": "By transition-state theory, at kT/h over the highest in free energy of the top and the two sides, with no tunnelling, diffusion or count of equivalent paths. Where two fragments meet, a constant is per site, and is to be multiplied by both coverages. The adsorbate's atoms vibrate harmonically on a rigid slab, with imaginary modes and those under 50 cm⁻¹ raised to that, which understates the entropy of what is loosely bound.", "°C": [200, 300, 400], "forward": {"rev-vdW-DF2_zero_point_change_to_the_top_eV": -0.07, "rev-vdW-DF2_prefactor_over_the_top_at_300_°C_per_s": "4.0e+11", "log10_rate_constant_per_s": {"rev-vdW-DF2": [6.1, 7.1, 7.8], "r²SCAN+rVV10": [5.0, 6.2, 7.0], "optB88-vdW": [6.3, 7.2, 7.9], "RPBE": [4.7, 6.0, 6.8], "range": [1.6, 1.2, 1.1], "range_without_RPBE": [1.3, 1.0, 0.9]}}, "backward": {"rev-vdW-DF2_zero_point_change_to_the_top_eV": -0.03, "rev-vdW-DF2_prefactor_over_the_top_at_300_°C_per_s": "8.9e+12", "log10_rate_constant_per_s": {"rev-vdW-DF2": [-19.2, -13.5, -9.6], "r²SCAN+rVV10": [-22.9, -16.6, -12.2], "optB88-vdW": [-19.3, -13.6, -9.6], "RPBE": [-20.6, -14.7, -10.6], "range": [3.7, 3.1, 2.6], "range_without_RPBE": [3.7, 3.1, 2.6]}}, "from_the_gas": {"about": "Of an ideal gas that is trapped at every collision, and then either leaves or takes this step, on 15 sites a nm².", "collisions_per_site_and_s_at_10_Pa": [11000.0, 10000.0, 9500.0], "log10_chance_per_collision": {"rev-vdW-DF2": [-5.0, -4.4, -4.0], "r²SCAN+rVV10": [-5.5, -4.9, -4.4], "optB88-vdW": [-4.4, -4.0, -3.6], "RPBE": [-11.0, -9.4, -8.3], "range": [6.6, 5.4, 4.7], "range_without_RPBE": [1.1, 0.9, 0.8]}}}, "in_rev-vdW-DF2": {"apart": {"CH3Cl*": "no bond to the slab", "CH3*": "C to 1 Si", "Cl*": "Cl to 1 Si"}, "along_the_path": {"before": {"eV_against_the_top_on_the_structures_mesh": -0.54, "parting_C1–Cl5_Å": 1.8, "bonded": "no bond to the slab"}, "top": {"eV_against_the_top_on_the_structures_mesh": 0.0, "parting_C1–Cl5_Å": 2.29, "bonded": "Cl to 1 Si"}, "after": {"eV_against_the_top_on_the_structures_mesh": -2.97, "parting_C1–Cl5_Å": 4.45, "bonded": "C to 1 Si; Cl to 1 Si"}}, "at_the_top": {"bonds_to_the_slab_Å": {"Cl5–Si(s)": [2.25]}, "own_bonds_Å": {"C1–H2": 1.08, "C1–H3": 1.09, "C1–H4": 1.08}, "bader_charge_e": -0.35, "bader_charges_e": {"C1": -0.04, "H2": 0.08, "H3": 0.07, "H4": 0.08, "Cl5": -0.53}, "work_function_eV": {"clean": 4.63, "with_it": 4.34}, "largest_move_of_a_slab_atom_Å": 0.09, "wavenumbers_cm-1": "322i 59 85 108 140 213 214 648 755 922 1340 1360 3008 3183 3221", "structure_Å": "C1 0.00 0.00 2.46; H2 -0.74 0.58 1.93; H3 -0.11 -0.14 3.54; H4 0.60 -0.72 1.91; Cl5 1.58 1.65 2.26; Si(s) 1.78 1.76 0.02"}}, "notes": ["No barrier was sought between the gas and its adsorbed state."], "run_times": ["a search for a fragment's poses with the learned potential PET-MAD (89 atoms): 191 s on 16 vCPUs (AMD EPYC).", "a search for a step's saddles with the learned potential PET-MAD (89 atoms): 851 s on 16 vCPUs (AMD EPYC).", "rev-vdW-DF2 search for a saddle and its ends in our DFT code, with the learned potential PET-MAD choosing the steps, 2 runs (89 atoms): 477 to 840 s each on 16 vCPUs (AMD EPYC).", "rev-vdW-DF2 relaxation of a slab in our DFT code (84 atoms): 26 s on 16 vCPUs (AMD EPYC).", "rev-vdW-DF2 single point on a slab in our DFT code, with a search for lower electronic states, 3 runs (84 to 89 atoms): 16 to 316 s each on 16 vCPUs (AMD EPYC).", "r²SCAN+rVV10 single point on a slab in our DFT code, with a search for lower electronic states, 2 runs (84 to 89 atoms): 82 to 172 s each on 16 vCPUs (AMD EPYC).", "optB88-vdW single point on a slab in our DFT code, with a search for lower electronic states, 2 runs (84 to 89 atoms): 29 to 63 s each on 16 vCPUs (AMD EPYC).", "RPBE single point on a slab in our DFT code, with a search for lower electronic states, 2 runs (84 to 89 atoms): 19 to 48 s each on 16 vCPUs (AMD EPYC).", "searches for saddles and their ends with a learned potential, and not DFT (89 atoms): 40 s on one shared H100.", "rev-vdW-DF2 force constants of an adsorbate by finite differences in our DFT code (89 atoms): 445 s on 16 vCPUs (AMD EPYC)."]}